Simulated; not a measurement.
{"formula": "La2Ga3Ge", "space_group": "Fmmm", "property": "optical response and colour of a metal", "method": {"name": "r²SCAN", "program": "dft", "known_error": "In our tests on 21 metals, its reflectance near 633 nm missed the measured one by 4 percentage points in the median, but by 19 to 28 in copper, TiN and AuAl₂, and in an earlier test by 38 in VN."}, "notes": ["The spectrum is that of independent particles, without local fields or spin–orbit coupling. The free electrons' damping isn't calculated, but taken as 0.1 eV. The transitions between bands are smeared by 0.1 eV, and their lifetimes, which would smooth peaks and dips, are left out.", "A reflectance is a flat surface's at normal incidence, and the colour is that of its mirror reflection in daylight. They and ε are means over polarisations. The film is free-standing and has that mean ε, and the sunlight is AM1.5G. The sphere is far smaller than the wavelength, and a value for a range is a mean over photon energy. The dip is the lowest clear local minimum from 390 to 750 nm, and its place is only rough.", "r²SCAN misplaces the f levels of La, so the transitions from or to them are unreliable.", "The lowest plasmon is taken as the first energy at which ε₁ rises through zero with an ε₂ under 2, or under 5 if that zero is sharp. The strongest peak of energy loss can lie far higher. Over 8 eV ε₁ often grazes zero, so the plasmon can be many eV wide, and another zero could have counted. Its energy hasn't been tested against measurement."], "structure": {"cell": {"a": 8.517, "b": 8.986, "c": 14.745}, "sites": [["La", "8f", 0.25, 0.25, 0.25], ["La", "8h", 0, 0.2464, 0], ["Ga", "8i", 0, 0, 0.3344], ["Ga", "16n", 0.2477, 0, 0.417], ["Ge", "8i", 0, 0, 0.1672]], "relaxed_in": "r²SCAN", "starting_structure": "a calculated one from the Alexandria database"}, "values": {"unscreened_plasma_energy_of_free_electrons_eV": 3.38, "least_unscreened_plasma_energy_over_polarisations_eV": 2.92, "polarisation_of_plasmon_and_onset": "along c", "lowest_plasmon_eV": 13.26, "interband_onset_eV": null, "reflectance_percent": {"450 nm": 44, "550 nm": 44, "633 nm": 57, "650 nm": 59}, "permittivity_at_633_nm": {"ε1": -5.0, "ε2": 18}, "dip_in_reflectance": {"wavelength_nm": 510, "reflectance_percent": 41}, "interband_ε2": {"0.5 eV": 4.7, "0.75 eV": 4.4, "1 eV": 11, "1.25 eV": 26, "1.5 eV": 34, "2 eV": 16, "3 eV": 17, "5 eV": 8.4}, "plasmonic_quality_−ε1/ε2_at_633_nm": 0.27, "colour_CIELAB": {"L*": 73, "a*": 9, "b*": 2, "C*": 9}, "sunlight_absorbed_by_an_opaque_piece_percent": 48, "daylight_through_a_10_nm_film_percent": 32, "width_of_hyperbolic_range_eV": 0.0, "absorption_of_a_small_sphere_in_water_um2_per_um3": {"400 to 700 nm": 14, "700 to 1350 nm": 3.4}, "mean_interband_ε2_from_800_to_2500_nm": 16}, "ground_state": {"method": "r²SCAN", "program": "dft", "energy_above_hull_meV_per_atom": 0, "magnetic_order": "none"}, "notes_on_the_results": {"notes": ["The free electrons' plasma energy is 3.38 eV (3.6 along a, 2.9 along b and 3.6 along c). The plasmon is given for light polarised along c, where the crystal conducts best. That polarisation's ε₁ first rises through zero at 0.73 eV, but with an ε₂ of 7.5 that is too damped to count as a plasmon. The lowest zero that is sharp, or has little loss, is the plasmon at 13.26 eV.", "Up to 8 eV, the mean ε₂ of the transitions between bands has local peaks of 35 at 1.5 eV and 17 at 3.1 eV. For light polarised along c, the ε₂ of the transitions between bands is already over 1 at 0.3 eV, the lowest energy that is looked at, so no onset is given. A clear window, in which it stays under 1 just above the plasmon, is looked for only where the plasmon lies under 5 eV.", "At 633 nm, by axis, ε is −6.2 + 22i along a, −2.6 + 11i along b and −6.0 + 21i along c. Depending on the polarisation, it reflects 61% along a, 50% along b and 61% along c, a contrast of 11 points.", "Between 0.5 and 5 eV, a small sphere of it in water absorbs with its most prominent peak at 0.70 eV, where its cross-section for each volume is 8.2 μm² per μm³ and ε is −3.1 + 7.7i for the polarisation that absorbs most. By 5 eV that cross-section has risen further, to 60. The sphere's plasmon needs ε₁ near −3.5 and a small ε₂.", "From 3.12 eV to 4.67 eV, ε₁ is negative for one polarisation and positive for another, and that is the widest of several such stretches. But to count as hyperbolic it has to be larger in size than ε₂ in both, and no such range is 0.05 eV wide. Within that stretch it comes nearest at 3.60 eV, where ε is −5.1 + 15i along a, 3.2 + 12i along b and −4.9 + 14i along c."]}, "run_times": {"this_property": ["r²SCAN single point with independent-particle optics (12 atoms, 200 k-points, 100-point k-mesh for the optics, 204 bands, k·p interpolation between the k-points): 3.6 min on 4 vCPUs (AMD EPYC)."]}}